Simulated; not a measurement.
{"title": "H₂O forming from OH and a neighbouring OH, on bare tetragonal SrTiO₃(001), SrO-ended (after 2 HCl)", "sort": "an anion's removal by a neighbour's proton", "process": "chemical etching, by neutral molecules or atoms in a vacuum, with no ions, light or solvent", "equation": "*OH + *OH → *O + H₂O(g)", "notation": "A star marks an atom that is bound to the rest of the solid, a dot a dangling bond, and (g) one molecule or atom in the gas.", "surface": "bare tetragonal SrTiO₃(001), SrO-ended. The surface had already been through *Sr + *O + HCl(g) → *Sr–Cl + *O–H. Then came *Sr + *O + HCl(g) → *Sr–Cl + *O–H. Each earlier step gave the lowest such product that a search found, whatever its barrier.", "series": [{"series": "An anion takes a neighbour's proton and leaves (the earlier steps: 2 × HCl)", "what_changes": "the surface and its site", "here": "bare tetragonal SrTiO₃(001), SrO-ended; OH"}], "method": {"slab": "The slab was cut from the bulk crystal, with 5 planes, of which the lowest 2 are held. Its back is bare and relaxed. For this record DFT relaxed all but the 40 held atoms of the slab's 100 (Sr₂₄Ti₁₆H₂O₅₆Cl₂), in a periodic cell of 11.00 by 11.00 Å at 90° (1.21 nm²) that is 22.5 Å high.", "dft": "Plane-wave PAW DFT, with a cutoff of 540 eV (around which the plane waves fade out), a 2×2 mesh of k-points shifted from Γ by 0.5 and 0.5 of a step, Gaussian smearing of 0.01 eV and a dipole correction. Each gas is one molecule in a box, at the same cutoff. Structures were converged on r²SCAN+rVV10's own forces, to 0.03 eV/Å unless a doubt says otherwise, by our optimiser, in which a learned potential only chooses the next point. Each energy is then a single point with a search for lower electronic states, magnetic ones included. The values in HSE06-D3(BJ), rev-vdW-DF2, RPBE and ωB97M-V are such single points on r²SCAN+rVV10's structures, and not those methods' own minima or saddles. RPBE has no dispersion term, so can put a state that dispersion binds, as it does a large adsorbed molecule, far too high.", "search": "Paths were searched with the potential PET-MAD (PET-MAD-S 1.6, learned from r²SCAN without spin), with D3(BJ) added. From 2 choices of reacting atoms it relaxed 97 poses with the bonds half made, tried to climb from 5 of them to saddles, and drove the bonds from 10 other starts, and found 11 paths, repeats included. 4 of the lowest paths were then tried in DFT. The record gives the lowest, preferring those without side reactions. Each saddle has a negative curvature in DFT, and was followed down on both sides. A lower path, or another reaction altogether, may exist. Beside those counts, a second search from 24 new starts, with another learned potential, offered DFT two further paths. The path that is given came from it. The lowest product was also sought by a second search, from new starts.", "zero_point_terms": "They are harmonic, from the vibrations of 15 atoms at and around the reacting bonds, with all the others held.", "warnings": "The optimiser's points go through the program's interface for dynamics, which can warn of a trajectory's energy whenever the search jumps to an unrelated structure. A real change of electronic state at a given structure shows against its single point, and is then listed as a doubt."}, "known_errors": ["This sort of step hasn't been checked against measurements. Where 17 saddles from the same search were set against experiments, mostly for small molecules on silicon and metals, r²SCAN+rVV10's energy from the gas was off by 0.38 eV on average (70% of their mean size), and too low in 16.", "In a random 44 steps with a whole barrier, a harder search from another seed moved that by a mean 0.04 eV (3%), and lowered no highest saddle by over 0.05 eV, but in two it found only a barrier 0.3 or 0.5 eV (5 or 48%) higher. Of eight with a partial or stray path, it lowered one by 1.05 eV (75% of those barriers' mean). Of 11 with no barrier, it gave a saddle in one. ", "Energies are electronic ones, extrapolated to no smearing, with no zero-point, thermal or entropy terms and no spin–orbit coupling. They hold for this slab and coverage, and the slab's size wasn't varied for this case.", "A surface that earlier steps prepared may not be in its lowest form. "], "doubts": ["This slab is the plain cut of the crystal's low-temperature form, and leaves out any reconstruction of the real face.", "Some of these results are doubtful; see the notes after them."], "reacting_bonds": {"mechanism_searched": "A proton moves from OH to OH, which leaves as H₂O.", "site_and_mechanism": "directly", "bonds_to_form": ["O89–H100"], "bonds_to_break": ["O96–H100"], "bonds_free_to_break_or_stay": ["O89–Ti57", "O89–Sr83", "O89–Sr86"]}, "outcome": "One saddle was found on the path. The step's largest rise is from the surface before the step to the products apart. The path's end is barely a minimum, and would hardly last.", "values": [{"quantity": "barrier, for a later part of the step", "definition": "The energy of the saddle less that of the surface before the step. The path itself starts 0.37 eV above the latter, and no barrier between those two was calculated.", "eV": {"r²SCAN+rVV10": 0.44, "HSE06-D3(BJ)": 0.51, "rev-vdW-DF2": 0.38, "RPBE": 0.33, "ωB97M-V": 0.51}, "agreement": "The slab's 4 methods with dispersion span 0.13 eV, or 30% of r²SCAN+rVV10's value.", "zero_point_term_to_add_eV": {"r²SCAN+rVV10": -0.11}}, {"quantity": "reverse barrier, for a part of the step", "definition": "The energy of the saddle less that of the path's end.", "eV": {"r²SCAN+rVV10": 0.01, "HSE06-D3(BJ)": 0.02, "rev-vdW-DF2": 0.01, "RPBE": 0.04, "ωB97M-V": 0.05}, "agreement": "The slab's 4 methods with dispersion span 0.04 eV.", "zero_point_term_to_add_eV": {"r²SCAN+rVV10": -0.07}}, {"quantity": "largest rise", "definition": "Each method's own largest rise from one state to a later one, between the reactants and the products, among the states that it calculated. In r²SCAN+rVV10 it's from the surface before the step to the products apart.", "eV": {"r²SCAN+rVV10": 1.54, "HSE06-D3(BJ)": 1.54, "rev-vdW-DF2": 1.37, "RPBE": 0.91, "ωB97M-V": 1.5}, "agreement": "The slab's 4 methods with dispersion span 0.17 eV, or 11% of r²SCAN+rVV10's value.", "zero_point_term_to_add_eV": {"r²SCAN+rVV10": -0.1}}, {"quantity": "reaction energy", "definition": "The energy of the products apart less that of the surface before the step. It's negative where the step releases energy. The surface after was relaxed from this path's end, and may not be in its lowest form.", "eV": {"r²SCAN+rVV10": 1.54, "HSE06-D3(BJ)": 1.54, "rev-vdW-DF2": 1.37, "RPBE": 0.91, "ωB97M-V": 1.5}, "agreement": "The slab's 4 methods with dispersion agree on the sign, and span 0.17 eV, or 11% of r²SCAN+rVV10's value. RPBE, without dispersion, has the same sign as r²SCAN+rVV10.", "zero_point_term_to_add_eV": {"r²SCAN+rVV10": -0.1}}, {"quantity": "reaction energy before anything leaves", "definition": "The energy of the path's end less that of the surface before the step.", "eV": {"r²SCAN+rVV10": 0.43, "HSE06-D3(BJ)": 0.49, "rev-vdW-DF2": 0.37, "RPBE": 0.29, "ωB97M-V": 0.46}, "agreement": "The slab's 4 methods with dispersion agree on the sign, and span 0.12 eV, or 28% of r²SCAN+rVV10's value. RPBE, without dispersion, has the same sign as r²SCAN+rVV10.", "zero_point_term_to_add_eV": {"r²SCAN+rVV10": -0.04}}, {"quantity": "desorption energy of what leaves", "definition": "The energy of the products apart less that of the path's end. It includes the surface's relaxation afterwards, and no barrier to it was searched for.", "eV": {"r²SCAN+rVV10": 1.11, "HSE06-D3(BJ)": 1.05, "rev-vdW-DF2": 1.0, "RPBE": 0.62, "ωB97M-V": 1.03}, "agreement": "The slab's 4 methods with dispersion agree on the sign, and span 0.11 eV, or 10% of r²SCAN+rVV10's value. RPBE, without dispersion, has the same sign as r²SCAN+rVV10.", "zero_point_term_to_add_eV": {"r²SCAN+rVV10": -0.06}}], "notes": ["A separate search over sites and conformers found no product of this equation alone that lies more than 0.05 eV below this path's."], "states": {"about": "All of these are r²SCAN+rVV10's, unless a key names another method. An atom's number is its place in the cell, and a bonded neighbour is any atom within about 1.3 times the sum of the covalent radii, which at a saddle can be a mere contact. Energies count from the surface before the step, with any arriving gas far away. An imaginary wavenumber is from DFT's curvature along a direction that the optimiser's model gave, so its size is a lower limit. Stiff vibrations are the harmonic ones above 1300 cm⁻¹, of the atoms around the reacting bonds alone. A slab's gap and edges are those of the whole thin slab at its k-points, surface states and underside included, so they aren't the material's own. Those points omit Γ, so they can overstate even the slab's gap, and serve only to compare states. Where a molecule has no bound empty level, its LUMO is a state of its box. The dipole is the whole cell's, and is positive where its positive end is on top.", "in_order": [{"state": "the surface before the step", "is": "a minimum", "energy_eV": 0.0, "lengths_Å": {"O89–H100": 3.54, "O96–H100": 0.98, "O89–Ti57": 2.2, "O89–Sr83": 2.56, "O89–Sr86": 2.57}, "stiff_vibrations_per_cm": [3408, 3425], "bonded_neighbours_Å": {"Ti57": "O53 1.86, O74 1.92, O69 1.94, O68 1.95, O79 1.95, O89 2.20", "Sr83": "8 O at 2.53 to 2.77", "Sr86": "O80 2.53, O89 2.57, O74 2.64, O94 2.66, O70 2.74, O90 2.79, O68 3.01, Cl99 3.00", "O89": "H98 0.98, Ti57 2.20, Sr83 2.56, Sr86 2.57", "O96": "H100 0.98, Ti64 2.20, Sr88 2.52, Sr83 2.53, Sr84 3.11", "H100": "O96 0.98"}, "bader_charges_e": {"Ti57": 2.33, "Sr83": 1.63, "Sr86": 1.63, "O89": -1.39, "O96": -1.39, "H100": 0.57}, "gap_eV": {"r²SCAN+rVV10": 2.69, "HSE06-D3(BJ)": 3.84}, "band_edges_from_the_vacuum_eV": {"r²SCAN+rVV10": {"highest_filled": -6.13, "lowest_empty": -3.44}, "HSE06-D3(BJ)": {"highest_filled": -6.82, "lowest_empty": -2.98}}, "dipole_e_Å": -1.38}, {"state": "the path's start", "is": "a minimum", "energy_eV": 0.37, "lengths_Å": {"O89–H100": 1.51, "O96–H100": 1.02, "O89–Ti57": 5.67, "O89–Sr83": 2.53, "O89–Sr86": 4.45}, "other_bonds_since_the_reactants": "Sr83–Cl97, Sr86–O96, Sr86–Cl97 and Sr88–O89 formed"}, {"state": "the saddle", "is": "a saddle", "energy_eV": 0.44, "lengths_Å": {"O89–H100": 1.16, "O96–H100": 1.24, "O89–Ti57": 5.67, "O89–Sr83": 2.67, "O89–Sr86": 4.29}, "angles_deg": {"O96–H100–O89": 164, "Ti57–O89–H100": 50, "Sr83–O89–H100": 75, "Sr86–O89–H100": 27}, "imaginary_wavenumber_per_cm": 234, "stiff_vibrations_per_cm": [1321, 1613, 3826], "bonded_neighbours_Å": {"Ti57": "O53 1.80, O68 1.91, O79 1.93, O74 1.93, O69 1.93", "Sr83": "8 O at 2.55 to 2.91, H100 2.63, Cl97 3.10", "Sr86": "O80 2.57, O90 2.61, O96 2.62, O74 2.73, O70 2.89, O94 2.91, O68 2.96, Cl99 3.02, Cl97 3.14", "O89": "H98 0.96, H100 1.16, Sr88 2.65, Sr83 2.67", "O96": "H100 1.24, Ti64 1.91, Sr84 2.61, Sr86 2.62, Sr88 2.86, Sr83 2.91", "H100": "O89 1.16, O96 1.24, Sr88 2.60, Sr83 2.63"}, "bader_charges_e": {"Ti57": 2.27, "Sr83": 1.64, "Sr86": 1.63, "O89": -1.3, "O96": -1.35, "H100": 0.62}, "gap_eV": {"r²SCAN+rVV10": 2.68, "HSE06-D3(BJ)": 3.81}, "dipole_e_Å": -1.16, "other_bonds_since_the_reactants": "Sr83–Cl97, Sr86–O96, Sr86–Cl97, Sr88–O89 and Sr88–H100 formed"}, {"state": "the path's end", "is": "a minimum", "energy_eV": 0.43, "lengths_Å": {"O89–H100": 1.05, "O96–H100": 1.44, "O89–Ti57": 5.79, "O89–Sr83": 2.8, "O89–Sr86": 4.32}, "stiff_vibrations_per_cm": [1581, 2311, 3819], "bonded_neighbours_Å": {"Ti57": "O53 1.80, O68 1.91, O74 1.93, O79 1.93, O69 1.93", "Sr83": "8 O at 2.55 to 2.83, Cl97 3.10", "Sr86": "O80 2.55, O90 2.61, O96 2.66, O74 2.73, O70 2.90, O94 2.93, O68 2.95, Cl99 3.03, Cl97 3.13", "O89": "H98 0.96, H100 1.05, Sr88 2.75, Sr83 2.80", "O96": "Ti64 1.87, Sr86 2.66, Sr84 2.67, Sr88 2.79, Sr83 2.82", "H100": "O89 1.05"}, "bader_charges_e": {"Ti57": 2.27, "Sr83": 1.63, "Sr86": 1.63, "O89": -1.29, "O96": -1.33, "H100": 0.63}, "gap_eV": {"r²SCAN+rVV10": 2.7, "HSE06-D3(BJ)": 3.84}, "dipole_e_Å": -1.08, "other_bonds_since_the_reactants": "Sr83–Cl97, Sr86–O96, Sr86–Cl97 and Sr88–O89 formed"}, {"state": "the surface after the step", "is": "a minimum", "bonded_neighbours_Å": {"Ti57": "O53 1.79, O68 1.91, O74 1.92, O69 1.92, O79 1.93", "Sr83": "O71 2.54, O68 2.56, O96 2.61, O91 2.62, O79 2.73, O76 2.76, O95 2.81, Cl97 3.10", "Sr86": "O80 2.53, O90 2.64, O74 2.74, O94 2.84, O70 2.86, O96 2.94, O68 2.97, Cl99 2.95, Cl97 3.12", "O96": "Ti64 1.83, Sr88 2.56, Sr83 2.61, Sr84 2.87, Sr86 2.94"}, "bader_charges_e": {"Ti57": 2.27, "Sr83": 1.62, "Sr86": 1.63, "O96": -1.29}, "gap_eV": {"r²SCAN+rVV10": 2.67, "HSE06-D3(BJ)": 3.81}, "band_edges_from_the_vacuum_eV": {"r²SCAN+rVV10": {"highest_filled": -5.65, "lowest_empty": -2.98}, "HSE06-D3(BJ)": {"highest_filled": -6.33, "lowest_empty": -2.52}}, "dipole_e_Å": -1.08, "other_bonds_since_the_reactants": "Sr83–Cl97 and Sr86–Cl97 formed"}, {"state": "the leaving gas", "is": "a molecule of H₂O", "lengths_Å": {"O89–H100": 0.96}, "stiff_vibrations_per_cm": [1642, 3812, 3912], "bonded_neighbours_Å": {"O89": "H98 0.96, H100 0.96", "H100": "O89 0.96"}, "bader_charges_e": {"O89": -1.13, "H100": 0.57}, "homo_lumo_gap_eV": {"r²SCAN+rVV10": 7.22, "HSE06-D3(BJ)": 7.97}}]}, "structures": {"about": "Positions in Å of the reacting groups and the atoms that hold them, with the vacuum along +z. The minima and saddles are r²SCAN+rVV10's. The slab is periodic in its plane, so two bonded atoms may be printed a cell apart.", "the path's start": "O53 11.00 -0.03 9.96; Ti57 10.97 -0.02 11.76; Ti64 8.26 -2.74 11.85; O68 9.50 -1.21 12.03; O69 12.43 1.23 12.01; O74 12.22 -1.46 12.07; O79 9.76 1.46 12.01; Sr83 8.02 0.03 13.87; Sr84 8.26 -5.51 13.87; Sr86 10.95 -3.01 13.96; Sr88 16.45 -2.74 13.83; O89 7.00 -1.64 15.47; O96 8.39 -2.94 13.84; H98 7.25 -1.87 16.37; H100 7.93 -2.50 14.64", "the saddle": "O53 11.01 -0.02 9.96; Ti57 10.98 -0.01 11.76; Ti64 8.25 -2.74 11.89; O68 9.52 -1.22 12.01; O69 12.43 1.24 12.02; O74 12.22 -1.45 12.08; O79 9.76 1.45 12.03; Sr83 8.06 0.03 13.81; Sr84 8.25 -5.48 13.85; Sr86 10.92 -2.99 13.93; Sr88 16.45 -2.74 13.77; O89 7.15 -1.76 15.55; O96 8.31 -2.87 13.80; H98 7.44 -2.04 16.42; H100 7.80 -2.38 14.82", "the path's end": "O53 11.01 -0.01 9.96; Ti57 10.99 -0.01 11.76; Ti64 8.25 -2.74 11.90; O68 9.52 -1.21 12.00; O69 12.44 1.24 12.03; O74 12.22 -1.45 12.08; O79 9.76 1.45 12.04; Sr83 8.07 0.01 13.79; Sr84 8.23 -5.47 13.84; Sr86 10.91 -2.98 13.92; Sr88 16.47 -2.74 13.75; O89 7.15 -1.80 15.71; O96 8.25 -2.80 13.78; H98 7.45 -2.10 16.58; H100 7.75 -2.34 15.05"}, "notes_on_the_results": {"doubts": ["By the path's start O89 and Cl97 have already moved by over 1 Å, with Sr83–Cl97, Sr86–Cl97 and Sr88–O89 formed, and Ti57–O89 and Sr86–O89 parted. No saddle was located for that, and one may lie higher."]}, "run_times": ["search for the lowest product with the learned potential PET-MAD and D3(BJ), 3 runs (98 to 100 atoms): 265 to 312 s each on 16 vCPUs (AMD EPYC, Intel Xeon).", "r²SCAN+rVV10 relaxation, with the learned potential PET-MAD choosing the steps, 10 runs (96 to 100 atoms): 57 to 249 s each on 16 vCPUs (AMD EPYC, AMD EPYC 9755, Intel Xeon, Intel Xeon 6975P-C).", "r²SCAN+rVV10 single point, with a search for lower electronic states, 14 runs (96 to 100 atoms): 180 to 642 s each on 16 vCPUs (AMD EPYC, AMD EPYC 9755, AMD EPYC 9R45, Intel Xeon, Intel Xeon 6975P-C).", "r²SCAN+rVV10 relaxation of a molecule in the DFT code, with the learned potential PET-MAD choosing the steps, 2 runs (2 to 3 atoms): 11 to 31 s each on 8 vCPUs (AMD EPYC, Intel Xeon).", "r²SCAN+rVV10 single point of a molecule in the DFT code, with a search for lower electronic states, 2 runs (2 to 3 atoms): 15 to 35 s each on 8 vCPUs (AMD EPYC, Intel Xeon).", "relaxations with the learned potential PET-MAD and D3(BJ), 2 runs (97 to 100 atoms): 74 to 235 s each on 8 vCPUs (AMD EPYC, Intel Xeon).", "search for the step's paths with the learned potential PET-MAD and D3(BJ) (100 atoms): 3,808 s on 16 vCPUs (AMD EPYC).", "starts for a second search with the learned potential PET-MAD and D3(BJ) (100 atoms): 418 s on 8 vCPUs (AMD EPYC).", "searches for saddles and their ends with a learned potential, and not DFT (100 atoms): 152 s on one shared H100.", "single points on a second search's paths with the learned potential PET-MAD and D3(BJ) (100 atoms): 105 s on 4 vCPUs (AMD EPYC).", "r²SCAN+rVV10 search for saddles and their ends in the DFT code, with the learned potential PET-MAD choosing the steps (100 atoms): 1,521 s on 16 vCPUs (Intel Xeon).", "first guesses at the step's saddles with the learned potential PET-MAD and D3(BJ) (100 atoms): 635 s on 16 vCPUs (AMD EPYC).", "relaxations with a learned potential, and not DFT (97 atoms): 11 s on one shared H100.", "checks of the proposed structures with the learned potential PET-MAD and D3(BJ) (100 atoms): 36 s on 8 vCPUs (AMD EPYC).", "rev-vdW-DF2 single point of a molecule in the DFT code, with a search for lower electronic states (3 atoms): 12 s on 8 vCPUs (AMD EPYC 9755).", "RPBE single point of a molecule in the DFT code, with a search for lower electronic states (3 atoms): 26 s on 8 vCPUs (Intel Xeon).", "HSE06-D3(BJ) single point of a molecule in the DFT code, with a search for lower electronic states (3 atoms): 63 s on 8 vCPUs (Intel Xeon).", "ωB97M-V single point of a molecule in the DFT code, with a search for lower electronic states (3 atoms): 51 s on 8 vCPUs (AMD EPYC 9755).", "rev-vdW-DF2 single point, with a search for lower electronic states (100 atoms): 97 s on 16 vCPUs (AMD EPYC).", "RPBE single point, with a search for lower electronic states (100 atoms): 84 s on 16 vCPUs (AMD EPYC).", "HSE06-D3(BJ) single point, with a search for lower electronic states (100 atoms): 27 s on one H100.", "ωB97M-V single point, with a search for lower electronic states (100 atoms): 64 s on one H100.", "rev-vdW-DF2 single points on 3 structures in the DFT code, with a search for lower electronic states (100 atoms): 280 s on 16 vCPUs (AMD EPYC).", "RPBE single points on 3 structures in the DFT code, with a search for lower electronic states (100 atoms): 259 s on 16 vCPUs (AMD EPYC).", "HSE06-D3(BJ) single points on 3 structures in the DFT code, with a search for lower electronic states (100 atoms): 80 s on one H100.", "ωB97M-V single points on 3 structures in the DFT code, with a search for lower electronic states (100 atoms): 252 s on one H100.", "r²SCAN+rVV10 force constants by finite differences in the DFT code, 4 runs (97 to 100 atoms): 966 to 1,253 s each on 16 vCPUs (AMD EPYC).", "r²SCAN+rVV10 force constants by finite differences in the DFT code (3 atoms): 47 s on 8 vCPUs (AMD EPYC 9755)."]}